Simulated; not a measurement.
{"formula": "AlAs", "space_group": "F-43m", "property": "a dopant's or impurity's charge states, levels and formation energy", "of": {"defect": "interstitial Cu"}, "series": ["Guests between the atoms in AlAs (F-43m)", "Cu between the atoms in different crystals"], "results": {"r²SCAN": {"method": {"name": "r²SCAN supercell at one k-point, searched from several starting structures in PBEsol, corrected for its size, and set against HSE06's band edges, with the energies of the states that are stable or nearly so from a larger supercell of 128 atoms", "program": "VASP 6.6.1 for the supercells and the alignment of the band edges, and our DFT code for the host's permittivities, gap in HSE06 and competing phases, with our own scripts for the search, the relaxations and the size correction", "known_error": "As it's run here, against 10 measured levels of interstitials (all in Si or Ge), this method was 0.08 eV off on average, or 7% of the gap (18% at worst), where guessing mid-gap is 27% off. Any that it didn't find in the gap (2) count as at its edge. That passed our mark. The tests of the method as it's run here weren't blind: the calculation, and our rules for which values count, were refined after results on those cases had been seen, though nothing was fitted to them. Formation energies were checked only for 8 interstitial 3d metals in Si, and were 0.43 eV (16%) from measured ones on average, and mostly too low.", "formation_energies": "They are VASP's, all raised by 0.01 eV, which is our DFT code's difference from it on single points at a charge of +1, each with its own elements. That is because VASP's PAW files here are lighter."}, "values": {"host_band_gap_in_HSE06_eV": 2.09, "stable_charges": [1, 0, -1], "transition_levels": [{"charges": "+1/0", "above_valence_band_eV": 2.02, "below_conduction_band_eV": 0.06}, {"charges": "0/-1", "above_valence_band_eV": 2.05, "below_conduction_band_eV": 0.04}], "formation_energy_with_fermi_level_at_valence_band_top_eV": {"+1": 0.28, "0": 2.31, "-1": 4.36}, "formation_energy_with_fermi_level_in_mid_gap_eV": 1.32, "growth_for_these_energies": {"favours_the_defect": "most", "chemical_potentials_from_elements_at_0_K_eV": {"Cu": 0.0}, "in_equilibrium_with": ["elemental Cu"]}, "unpaired_electrons": {"+1": 0, "0": 1, "-1": 0}}, "bader_charges": {"method": "Bader's partition of r²SCAN's density in our DFT code, on VASP's structures and spins, in units of e. They are usually much smaller than formal charges.", "by_the_cell's_charge": {"+1": {"guest": 0.21, "nearest_neighbours": [{"element": "Al", "count": 6, "mean_charge": 2.11, "in_the_perfect_crystal": 2.11}, {"element": "As", "count": 4, "mean_charge": -2.02, "in_the_perfect_crystal": -2.11}]}, "0": {"guest": -0.33, "nearest_neighbours": [{"element": "Al", "count": 4, "mean_charge": 2.09, "in_the_perfect_crystal": 2.11}, {"element": "As", "count": 3, "mean_charge": -1.97, "in_the_perfect_crystal": -2.11}]}, "−1": {"guest": -0.85, "nearest_neighbours": [{"element": "Al", "count": 4, "mean_charge": 2.09, "in_the_perfect_crystal": 2.11}, {"element": "As", "count": 3, "mean_charge": -1.99, "in_the_perfect_crystal": -2.11}]}}}, "second_code": {"method": "Our DFT code repeated the stable states in r²SCAN as single points on VASP's structures and spins, with its own PAW files and its own energies of the elements. It then searched each for a lower electronic state, with the spin free and the atoms held. The structures, the band edges, any change in a larger supercell and any hydrogen-like estimate are taken from the first calculation, so those aren't checked.", "levels_above_valence_band": {"(+1/0)": {"VASP_eV": 2.02, "dft_eV": 2.03, "difference_as_percent_of_the_gap": 0.4}, "(0/−1)": {"VASP_eV": 2.05, "dft_eV": 2.04, "difference_as_percent_of_the_gap": -0.3}}, "formation_energy_from_the_elements_in_mid_gap": {"VASP_eV": 1.31, "dft_eV": 1.32, "difference_as_percent": 1.0}, "search_by_charge": {"+1": "It found no state more than 0.05 eV lower.", "0": "It found no state more than 0.05 eV lower.", "−1": "It found no state more than 0.05 eV lower."}}, "g0w0": {"method": "Our DFT code ran G₀W₀ from r²SCAN, without spin–orbit coupling, on the host's own cell, with a k-mesh of 4×4×4, and on the defect's closed shells, with the supercell's 54 sites and one k-point. A closed shell's quasiparticle gives the level with the atoms held, and our own code corrects that for the cell's size, taking its charge as a point. VASP's energy of the relaxation that follows is added where an electron leaves, and subtracted where one arrives. A level that takes several electrons at once is the mean of its steps. These levels weren't converged in the cell's size or checked against measurements, and a d or f level can depend strongly on the functional from which G₀W₀ starts.", "host's_gap_eV": 2.4, "levels": {"(+1/0)": {"r²SCAN's_level_as_percent_of_HSE06's_gap": 97, "no_value_in_G₀W₀": "Some of the charge went to a band."}, "(0/−1)": {"r²SCAN's_level_as_percent_of_HSE06's_gap": 98, "G₀W₀'s_level_above_its_valence_band_eV": 2.31, "as_percent_of_its_gap": 96, "steps": [{"from_charge": -1, "to_charge": 0, "G₀W₀'s_level_with_the_atoms_held_eV": 2.14, "r²SCAN's_relaxation_energy_eV": 0.25, "change_in_a_larger_supercell_eV": -0.08}]}}}}, "HSE06": {"method": {"name": "HSE06 supercell at one k-point, with the atoms relaxed from where r²SCAN left them after a search in PBEsol, and corrected for its size, with r²SCAN's changes of energy in a larger supercell of 128 atoms", "program": "Our DFT code, after the semilocal runs in VASP 6.6.1, with our own scripts for the search, the relaxations and the size correction", "known_error": "As it's run here, against 9 measured levels of interstitials (all in Si or Ge), this method was 0.13 eV off on average, or 12% of the gap (28% at worst), where guessing mid-gap is 26% off. Any that it didn't find in the gap (2) count as at its edge. That missed our pass mark, since it lacked over a fifth of the levels. It gave no value for 1 more. The tests of the method as it's run here weren't blind: the calculation, and our rules for which values count, were refined after results on those cases had been seen, though nothing was fitted to them."}, "values": {"host_band_gap_eV": 2.09, "stable_charges": [1, 0], "transition_levels": [{"charges": "+1/0", "rests_on": "a hydrogen-like model with r²SCAN's band mass", "above_valence_band_eV": 2.05, "below_conduction_band_eV": 0.04, "kind": "shallow donor"}]}}, "DD-RSH-CAM": {"method": {"name": "DD-RSH-CAM supercell at one k-point, with the atoms relaxed from where r²SCAN left them after a search in PBEsol, and corrected for its size, with r²SCAN's changes of energy in a larger supercell of 128 atoms", "program": "Our DFT code, after the semilocal runs in VASP 6.6.1, with our own scripts for the search, the relaxations and the size correction", "known_error": "As it's run here, against 9 measured levels of interstitials (all in Si or Ge), this method was 0.23 eV off on average, or 20% of the gap (54% at worst), and mostly too high, where guessing mid-gap is 26% off. Any that it didn't find in the gap (2) count as at its edge. That missed our pass mark, since it lacked over a fifth of the levels. It gave no value for 1 more. The tests of the method as it's run here weren't blind: the calculation, and our rules for which values count, were refined after results on those cases had been seen, though nothing was fitted to them."}, "values": {"host_band_gap_eV": 2.23, "stable_charges": [1, 0], "transition_levels": [{"charges": "+1/0", "rests_on": "a hydrogen-like model with r²SCAN's band mass", "above_valence_band_eV": 2.19, "below_conduction_band_eV": 0.04, "kind": "shallow donor"}]}}}, "agreement": "The functionals r²SCAN, HSE06 and DD-RSH-CAM agree that this defect can turn positive (a donor level), but not on whether it can also turn negative (an acceptor level): in r²SCAN it is stable at a charge of +1, 0 and −1; in HSE06 and DD-RSH-CAM at +1 and 0. A level counts here however deep it is, and needn't dope the crystal. The one level that can be compared is (+1/0): r²SCAN, HSE06 and DD-RSH-CAM put it 97%, 98% and 98% of the way up their gaps, and differ by 1% of the gap. In HSE06 and DD-RSH-CAM it is taken as shallow, with a hydrogen-like model's depth. These results aren't independent: the hybrids start from r²SCAN's structures and spins, or from each other's, and try no other charge, and r²SCAN takes HSE06's band edges.", "formation_energy_from_the_elements_in_mid_gap": {"about": "The guest comes from its element at 0 K, and any atom that it replaces returns to its own, so no compound limits their chemical potentials. The Fermi level is in the middle of HSE06's gap, and each method has its own lowest charge there. The elements have r²SCAN's structures and magnetic orders in each method, but for weak moments and moves worth under 0.05 eV, and any change that r²SCAN found in a larger supercell is added in each. Unless it's noted otherwise, the r²SCAN and rev-vdW-DF2 values are VASP's, shifted by our DFT code's difference from it on single points in r²SCAN. The HSE06 value comes from the same code and supercells as its levels, with no dispersion forces. The rev-vdW-DF2 value comes from single points in VASP on r²SCAN's structures and spins, at each charge within 0.5 eV of the lowest in r²SCAN. HSE06's and rev-vdW-DF2's formation energies haven't been checked against measurements.", "r²SCAN": {"program": "VASP, shifted towards our DFT code", "charge": 1, "energy_eV": 1.32}, "HSE06": {"program": "our DFT code", "charge": 1, "energy_eV": 1.07, "by_charge_with_fermi_level_at_valence_band_top_eV": {"+1": 0.02}}, "rev-vdW-DF2": {"program": "VASP, shifted towards our DFT code", "charge": 1, "energy_eV": 1.32}, "agreement": {"on_the_sign": "they agree", "spread_eV": 0.25, "spread_as_percent_of_the_mean_size": 20}}, "explaining_quantities": {"about": "These are for the first supercell, and the charges that came out stable, except those whose energy is only an estimate. Each functional relaxes from the last one's structure, and stops once it's predicted to gain under 8 meV more (16 in r²SCAN, after its first step), so distances may be a few hundredths of an Å off its own minimum, or still the last one's. One k-point can split bonds that should be equal, by as much as 6% for a soft centre in a narrow gap, and so a splitting of that size doesn't show a real distortion. A guest's move off its site may be false too. Orbitals are Kohn–Sham ones at the supercell's one k-point, which misses the band edges, and count from that functional's own valence-band top with no correction for the cell's charge, so they aren't transition levels. The nearest atoms needn't all be bonded.", "host_band_edges_on_r²SCAN's_structure_with_the_mean_potentials_aligned": {"r²SCAN": {"valence_band_top_eV": 0.0, "conduction_band_bottom_eV": 1.81}, "HSE06": {"valence_band_top_eV": -0.24, "conduction_band_bottom_eV": 1.85}}, "host_static_permittivity_in_r²SCAN_principal_values": [10.2, 10.2, 10.2], "r²SCAN": {"moments_and_shares": "within VASP's atomic spheres", "by_charge": {"+1": {"no_atom_moved_in_this_functional": true, "nearest_atoms_Å": {"As": [2.47, 2.48, 2.51, 2.52], "Al": [2.79, 2.86, 2.87, 2.9, 2.91, 2.97]}, "largest_move_of_a_host_atom_Å": 0.1, "the_cell's_moment_μB": 0, "highest_filled_orbital": {"eV": -0.07, "percent_on_the_guest": 7}, "lowest_empty_orbital": {"eV": 2.09, "percent_on_the_guest": 23}}, "0": {"no_atom_moved_in_this_functional": true, "nearest_atoms_Å": {"Al": [2.45, 2.46, 2.47, 2.81], "As": [2.55, 2.55, 2.59]}, "largest_move_of_a_host_atom_Å": 0.22, "the_cell's_moment_μB": 1, "moment_on_the_guest_μB": 0.14, "highest_filled_orbital": {"eV": 1.53, "percent_on_the_guest": 37}, "lowest_empty_orbital": {"eV": 1.96, "percent_on_the_guest": 34}}, "-1": {"nearest_atoms_Å": {"Al": [2.41, 2.41, 2.41, 2.53], "As": [2.54, 2.56, 2.64]}, "largest_move_of_a_host_atom_Å": 0.52, "the_cell's_moment_μB": 0, "highest_filled_orbital": {"eV": 1.53, "percent_on_the_guest": 35}, "lowest_empty_orbital": {"eV": 2.39, "percent_on_the_guest": 2}}}}, "HSE06": {"moments_and_shares": "Hirshfeld's and Voronoi's, in our DFT code", "by_charge": {"+1": {"nearest_atoms_Å": {"As": [2.47, 2.49, 2.52, 2.53], "Al": [2.8, 2.87, 2.88, 2.9, 2.91, 2.97]}, "largest_move_of_a_host_atom_Å": 0.09, "the_cell's_moment_μB": 0, "highest_filled_orbital": {"eV": -0.14, "percent_on_the_guest": 2}, "lowest_empty_orbital": {"eV": 2.46, "percent_on_the_guest": 9}}}}, "DD-RSH-CAM": {"moments_and_shares": "Hirshfeld's and Voronoi's, in our DFT code", "by_charge": {"+1": {"nearest_atoms_Å": {"As": [2.48, 2.49, 2.52, 2.53], "Al": [2.81, 2.87, 2.88, 2.9, 2.91, 2.97]}, "largest_move_of_a_host_atom_Å": 0.09, "the_cell's_moment_μB": 0, "highest_filled_orbital": {"eV": -0.16, "percent_on_the_guest": 1}, "lowest_empty_orbital": {"eV": 2.63, "percent_on_the_guest": 7}}}}}, "structure": {"host": {"relaxed_in": "r²SCAN", "relaxed_by": "our DFT code", "cell": {"a": 5.679}, "sites": [["Al", "4a", 0, 0, 0], ["As", "4c", 0.25, 0.25, 0.25]], "starting_structure": "a measured one from the Crystallography Open Database"}, "defect_in_r²SCAN": {"supercell_vectors_Å": [[-8.518, 0.0, 8.518], [0.0, 8.518, 8.518], [-8.518, 8.518, 0.0]], "the_16_nearest_atoms_from_the_guest_by_charge_Å": {"+1": [["As", 1.44, -1.37, 1.46], ["As", -1.48, -1.36, -1.46], ["As", 1.4, 1.51, -1.44], ["As", -1.44, 1.51, 1.41], ["Al", -0.02, -2.79, -0.01], ["Al", 2.85, 0.07, 0.0], ["Al", -0.01, 0.08, 2.87], ["Al", -0.03, 0.08, -2.89], ["Al", -2.9, 0.09, -0.02], ["Al", -0.02, 2.97, -0.01], ["As", 1.4, -4.18, -1.43], ["As", -1.44, -4.18, 1.41], ["As", 4.24, -1.35, -1.43], ["As", -1.44, -1.35, 4.25], ["As", 1.4, -1.35, -4.27], ["As", -4.28, -1.35, 1.41]], "0": [["Al", -1.14, -1.83, 1.14], ["Al", 1.86, 1.16, 1.13], ["Al", -1.13, 1.16, -1.86], ["As", 0.34, -0.31, 2.51], ["As", -2.51, -0.31, -0.34], ["As", 0.35, 2.54, -0.35], ["Al", 1.63, -1.59, -1.64], ["As", 0.3, -3.17, -0.31], ["As", 3.23, -0.26, -0.32], ["As", 0.32, -0.26, -3.24], ["Al", -1.07, 1.12, 3.92], ["Al", -3.92, 1.12, 1.07], ["Al", -1.08, 3.96, 1.07], ["As", -2.49, 2.53, 2.48], ["Al", 1.78, -1.75, 3.9], ["Al", -3.91, -1.75, -1.79]], "-1": [["Al", -1.1, -1.84, 1.09], ["Al", -1.04, 1.11, -1.87], ["Al", 1.86, 1.12, 1.04], ["Al", 1.48, -1.4, -1.5], ["As", 0.35, -0.31, 2.5], ["As", -2.52, -0.31, -0.36], ["As", 0.37, 2.59, -0.38], ["As", 0.32, -3.22, -0.34], ["As", 3.31, -0.25, -0.37], ["As", 0.35, -0.26, -3.35], ["Al", -1.06, 1.12, 3.89], ["Al", -3.91, 1.12, 1.04], ["Al", -1.05, 3.97, 1.03], ["As", -2.47, 2.54, 2.45], ["Al", 1.79, -1.73, 3.88], ["Al", -3.9, -1.73, -1.81]]}}}, "notes": {"on all the methods": ["Charges from +3 to −1 were calculated, in a supercell of 54 atoms whose images lie 12.0 Å apart. There, at one mean-value k-point, away from Γ, VASP relaxed 53 defect structures with PBEsol, and then, with r²SCAN, the best at each charge that the defect held. A relaxation stops, often at its first step in the second functional, once it is predicted to gain under 4 meV more in the first or 8 meV in the second (16 after its first step), and that gain is counted. One that runs out of steps may have up to 50 meV left. The size correction (after Kumagai and Oba) uses a static permittivity of 10.3. Of the structures in PBEsol, 36 began from random places, at charges of +1, 0 and −1. Where PBEsol left other forms near the best there, the lowest few were relaxed in r²SCAN too. Last, four in PBEsol began from the best structure of a nearby charge. That stage found no clearly lower state that is counted. Since the first supercell's size can decide between close structures, four more of them, at charges of 0 and −1, were relaxed in r²SCAN in a larger one too. No clearly lower state came of that.", "Only its likeliest places and some random ones were calculated, so a lower one may have been missed.", "A guest that takes a host atom's site, and leaves that atom between the others, can count as this defect too, but the search often misses such forms. The values aren't compared with those of the two as separate defects, which may cost less.", "Only the nearest neighbours are listed, so longer bonds may be left out.", "Every value leaves out spin–orbit coupling, which in r²SCAN narrows the host's gap by 0.09 eV (5%).", "The host was relaxed with its symmetry kept. On a coarser k-mesh that both codes took, VASP's gap with the supercell's PAW files differs from our DFT code's in HSE06 by +0.011 eV (+0.5%), and in DD-RSH-CAM by +0.055 eV (+2.5%). The conduction-band bottom is set by our DFT code's gap, so depths below it from VASP's cells would change by as much against VASP's own.", "DD-RSH-CAM's share of exact exchange comes from the electronic permittivity in r²SCAN, and wasn't made self-consistent. Fitted to the screening in the random-phase approximation on r²SCAN's bands, its inverse range is 1.19 Å⁻¹.", "The search can still miss a lower structure. In 91 settled defects of a random sample, twelve further random starting structures at each charge that they held lowered the least energy at some Fermi level by over 0.1 eV in 11, in r²SCAN's first supercell. The median of those falls was 0.4 eV (17% of the gap), and the largest 1.9 eV. Counting unstable charges too, 27 of 424 states fell by over 0.1 eV. This record's values include no such further random structures.", "To scale any error here, 0.1 eV is 4.8% of this crystal's gap in HSE06. The tests and other runs of ours that the methods' notes cite mostly used earlier builds of the programs."], "on r²SCAN": ["Aligned by the mean electrostatic potential, HSE06's valence-band top lies 0.24 eV below r²SCAN's, and its conduction-band bottom 0.05 eV above r²SCAN's, whose gap is 1.81 eV with the supercell's settings. Unless it is said below, a deep level stays put while those edges move, so its depth changes by that edge's shift.", "With r²SCAN, VASP also relaxed the states that are stable or nearly so in a larger supercell, of 128 atoms whose images lie 16.1 Å apart, and corrected them likewise. That changed their energies by −0.01 eV at +1, −0.01 eV at 0 and −0.09 eV at −1. The results include those changes, while the structures are the first cell's. Any other charge takes the change of the nearest one that was repeated. Counting from the valence-band top, the first cell alone gave (+1/0) at 2.03 eV.", "At a charge of +1, it has 4 As at 2.47 to 2.52 Å and 6 Al at 2.79 to 2.97 Å. At a charge of 0, with one unpaired electron and 41% of the atoms' spin on one Cu, it has 4 Al at 2.45 to 2.81 Å and 3 As at 2.55 to 2.59 Å. At a charge of −1, it has 4 Al at 2.41 to 2.53 Å and 3 As at 2.54 to 2.64 Å.", "Where Cu has a partly filled d or f shell, its levels are less sure, since r²SCAN misplaces such a shell.", "The level (0/−1) lies inside r²SCAN's own conduction band, and would leave the gap if it moved with that edge to HSE06's. The level (0/−1) lies so near the conduction-band bottom that the charge −1 may not be stable. The charge 0 is stable by only 0.01 eV, which is within this method's error, so it may not be stable at all.", "The chemical potentials rest on energies at 0 K in r²SCAN, by our DFT code, of the elements, the host and any competing phases, each relaxed within its symmetry and searched for lower magnetic states in small cells. Those phases were picked from lists of known and predicted crystals by earlier calculations and learned potentials' estimates, so one may have been missed. Unmeasured cells that seem to be only the host with a little of the guest weren't counted."], "on HSE06": ["Our DFT code then relaxed the perfect cell and three of the defect's structures in HSE06, on the same lattice. The perfect cell's atoms hardly moved. The valence-band top is the perfect cell's highest level, moved by HSE06's step from its k-point to the true top, and the gap of 2.1 eV is HSE06's by our DFT code.", "At each structure's end our DFT code searched for a lower electronic state, with the net spin free. The atoms were held in that search, so it can miss a state that is lower only once they have moved. For the states that count it found none more than 0.03 eV lower.", "With r²SCAN, VASP also relaxed the states that are stable or nearly so in a larger supercell, of 128 atoms whose images lie 16.1 Å apart, and corrected them likewise. That changed their energies by −0.01 eV at +1, −0.01 eV at 0 and −0.09 eV at −1. HSE06 wasn't run in that cell, and its energies at those charges are given the same changes. Any other charge takes the change of the nearest one that was repeated.", "As the Fermi level rises through the gap, the defect's charge goes from +1 to 0. (+1/0) is shallow: no deeper state of its electron was found, and a hydrogen-like model with a calculated band mass of 0.33 free-electron masses binds it by roughly 0.042 eV. No negative state was found to be stable in the gap (though the crossing (+1/−1) lies only 0.06 eV inside the conduction band).", "Counting from the valence-band top, the study from r²SCAN's energies, in the same gap, has (+1/0) at 2.03 eV; (0/−1) at 2.05 eV.", "At a charge of +1, it has 4 As at 2.47 to 2.53 Å and 6 Al at 2.80 to 2.97 Å.", "At a charge of −1 it can rearrange, but the best such structure that was found misses being stable by 0.15 eV where it comes nearest: it has 4 Al at 2.41 to 2.53 Å and 3 As at 2.53 to 2.63 Å.", "The defect's own relaxation in HSE06 gained 0.00 eV at +1, 0.01 eV at 0 and 0.01 eV at −1.", "Where Cu has a partly filled d or f shell, its levels are less sure, since its starting structures and spins come from semilocal functionals, and a hybrid too can misplace such a shell.", "A shallow level's depth isn't the hybrid's own, since the model takes the mass and permittivity that the study in r²SCAN used."], "on DD-RSH-CAM": ["Our DFT code then relaxed the perfect cell and three of the defect's structures in DD-RSH-CAM, on the same lattice. The perfect cell's atoms hardly moved. The valence-band top is the perfect cell's highest level, moved by DD-RSH-CAM's step from its k-point to the true top, and the gap of 2.2 eV is DD-RSH-CAM's by our DFT code. DD-RSH-CAM's share of exact exchange falls from 100% at short range to 12% at long range, which is the inverse of the crystal's electronic permittivity, and is half way between at 0.4 Å.", "At each structure's end our DFT code searched for a lower electronic state, with the net spin free. The atoms were held in that search, so it can miss a state that is lower only once they have moved. For the states that count it found none more than 0.03 eV lower.", "With r²SCAN, VASP also relaxed the states that are stable or nearly so in a larger supercell, of 128 atoms whose images lie 16.1 Å apart, and corrected them likewise. That changed their energies by −0.01 eV at +1, −0.01 eV at 0 and −0.09 eV at −1. DD-RSH-CAM wasn't run in that cell, and its energies at those charges are given the same changes. Any other charge takes the change of the nearest one that was repeated.", "As the Fermi level rises through the gap, the defect's charge goes from +1 to 0. (+1/0) is shallow: no deeper state of its electron was found, and a hydrogen-like model with a calculated band mass of 0.33 free-electron masses binds it by roughly 0.042 eV. No negative state was found to be stable in the gap (though the crossing (+1/−1) lies only 0.10 eV inside the conduction band).", "Counting from the valence-band top, the study from r²SCAN's energies, in HSE06's gap of 2.1 eV, has (+1/0) at 2.03 eV; (0/−1) at 2.05 eV. That puts (+1/0) 0.06 eV and (0/−1) 0.04 eV below HSE06's conduction-band bottom.", "At a charge of +1, it has 4 As at 2.48 to 2.53 Å and 6 Al at 2.81 to 2.97 Å.", "At a charge of −1 it can rearrange, but the best such structure that was found misses being stable by 0.24 eV where it comes nearest: it has 4 Al at 2.42 to 2.55 Å and 3 As at 2.54 to 2.64 Å.", "The defect's own relaxation in DD-RSH-CAM gained 0.01 eV at +1, 0.02 eV at 0 and 0.02 eV at −1.", "Where Cu has a partly filled d or f shell, its levels are less sure, since its starting structures and spins come from semilocal functionals, and a hybrid too can misplace such a shell.", "A shallow level's depth isn't the hybrid's own, since the model takes the mass and permittivity that the study in r²SCAN used."]}, "run_times": ["HSE06 single point, with a search for lower states, in our DFT code (54 atoms): 12 s on one H200.", "HSE06 relaxation, with a search for lower states, in our DFT code (54 atoms): 13 s on one H200.", "HSE06 band edges of the host in our DFT code (2 atoms): 5 s on 16 vCPUs (AMD EPYC).", "HSE06 relaxation, with a search for lower states, in our DFT code, 3 runs (55 atoms): 192 to 389 s each on 8 vCPUs (AMD EPYC, Intel Xeon).", "DD-RSH-CAM single point, with a search for lower states, in our DFT code (54 atoms): 23 s on one H200.", "DD-RSH-CAM relaxation, with a search for lower states, in our DFT code (54 atoms): 17 s on one H200.", "DD-RSH-CAM band edges of the host in our DFT code (2 atoms): 7 s on 16 vCPUs (AMD EPYC).", "DD-RSH-CAM relaxation, with a search for lower states, in our DFT code, 3 runs (55 atoms): 384 to 923 s each on 8 vCPUs (AMD EPYC, Intel Xeon).", "HSE06 single point of a reference in our DFT code (1 atoms): 14 s on 8 vCPUs (AMD EPYC).", "r²SCAN single point, with a search for lower states, in our DFT code, 4 runs (54 to 55 atoms): 33 to 161 s each on 8 vCPUs (AMD EPYC, Intel Xeon).", "r²SCAN single point of a reference in our DFT code (1 atoms): 4 s on 8 vCPUs (AMD EPYC).", "G₀W₀ of the host in our DFT code (2 atoms): 91 s on 16 vCPUs (Intel Xeon).", "G₀W₀ of a doped supercell in our DFT code, 2 runs (55 atoms): 453 to 469 s each on 16 vCPUs (Intel Xeon)."]}